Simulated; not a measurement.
{"formula": "HfSi", "space_group": "Pnma", "property": "relaxed structure and ground state", "method": {"name": "PBE0", "program": "dft", "in_general": "The crystal is relaxed with density functional theory in a plane-wave PAW code, using PBE0, a hybrid functional with a quarter of exact exchange, with spin. DFT starts from a learned potential's guess (PET-MAD or PET-OMat) where that lies near the starting structure, and from the starting structure too where the guess goes far. A few collinear magnetic orders are tried wherever a moment survives, and the relaxation keeps the starting symmetry unless such an order lowers it. All this is at 0 K, for perfectly ordered crystals, without zero-point energy, spin–orbit coupling, a Hubbard U or long-range dispersion forces. Here r²SCAN relaxes each crystal first and searches its magnetic orders. PBE0 then relaxes it again on a coarser k-mesh, and its energy is corrected to the usual mesh by the change that r²SCAN shows between the two. In HSE06, where we tested it, that leaves an error of about 2 meV per atom in an insulator, and up to 20 in a metal. Where both functionals give a crystal no moments and a gap of over 0.15 eV, and r²SCAN shows that the coarser mesh displaces its structure, that is corrected in the same way."}, "notes": ["PBE0 began from r²SCAN's result, and ran on a coarser k-mesh. Its energy is corrected to the usual mesh by the change that r²SCAN shows between the two, which in a metal leaves it uncertain by 5 to 20 meV per atom."], "structure": {"cell": {"a": 6.881, "b": 3.772, "c": 5.226}, "sites": [["Hf", "4c", 0.1762, 0.25, 0.1262], ["Si", "4c", 0.0429, 0.25, 0.6406]], "relaxed_in": "PBE0", "starting_structure": "a measured one from the Crystallography Open Database", "before_relaxation": {"space_group": "Pnma", "cell": {"a": 6.889, "b": 3.772, "c": 5.223}, "sites": [["Hf", "4c", 0.178, 0.25, 0.124], ["Si", "4c", 0.04, 0.25, 0.63]]}}, "values": {"volume_Å3_per_atom": 16.95, "density_g_per_cm3": 10.12, "formation_energy_eV_per_atom": -0.882, "band_gap_eV": 0.0, "magnetic_order": "none"}, "measured": ["Measured at an unlisted temperature: a = 6.889 Å, b = 3.772 Å and c = 5.223 Å (Russian Metallurgy, page 128, 1969; COD 1538648). The relaxed volume is 0.1% smaller. In the measured cell, the relaxed fractional coordinates put every atom within 0.06 Å of its measured place."], "notes_on_the_results": {"notes": ["Relaxed HfSi: space group Pnma, 8 atoms in the primitive cell, 16.95 Å³ per atom, 10.12 g/cm³", "Neighbours: Hf has 7 Si (5 at 2.70, 1 at 2.84 and 1 at 2.88 Å) and 6 Hf (2 at 3.34 and 4 at 3.38 Å). Si has 2 Si at 2.46 Å and 7 Hf (5 at 2.70, 1 at 2.84 and 1 at 2.88 Å).", "Formation energy: −0.882 eV per atom, from hcp Hf (space group P6_3/mmc) and Si (space group Fd-3m).", "Magnetism: no moments. No lower state with moments came from a search in r²SCAN.", "r²SCAN had relaxed the crystal to 16.92 Å³ per atom.", "Band gap (PBE0): none, so it is a metal."]}, "run_times": {"this_calculation": ["r²SCAN single point, 7 runs (8 atoms): from 10 s (72 k-points, spin-polarised) to 56 s (630 k-points) on 4 vCPUs, summing to 2.6 min.", "r²SCAN relaxation, 2 runs (8 atoms): 8 s (280 k-points, 6 steps) and 9 s (630 k-points, 3 steps) on 16 vCPUs (AMD EPYC).", "PBE0 relaxation (8 atoms, 108 k-points, 5 steps): 2.7 min on 16 vCPUs (AMD EPYC).", "Together these used 58 vCPU-minutes."]}}